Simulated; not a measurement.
{"formula": "Na3PaSn2Se6", "space_group": "C2/m", "property": "electric field gradients and quadrupole couplings", "method": {"name": "r²SCAN+rVV10", "program": "dft", "known_error": "In our tests on 74 crystals, 83 quadrupole couplings of various elements lay typically 10% from the measured ones, and within 25% four times in five, though small ones can be far off."}, "notes": ["The gradients are for atoms at rest. Vzz is the tensor's principal value of largest size. A coupling is the size of eQVzz/h, for the isotope's tabulated quadrupole moment Q (Stone, IAEA, INDC(NDS)-0833, 2021). A site's number counts its element's sites in the structure's order. The gradients are calculated with harder PAW data than usual, which can change the gradients at elements other than Pa by about a tenth.", "Spin–orbit coupling is left out, which can move the gradients at and beside Pa and Sn. In our tests it moved some heavy elements' by next to nothing, and Bi's in Bi₂Se₃ by over half.", "The remaining notes are on the crystal's structure and ground state.", "Few compounds of Pa have been made, so a missing competing phase is likelier than usual.", "With spin–orbit coupling a gap in r²SCAN+rVV10 is usually too narrow, so it needn't be nearer the real one than the gap without."], "caution": "The crystal's structure or ground state is in some doubt; see the notes after the results.", "structure": {"cell": {"a": 7.366, "b": 12.768, "c": 7.133, "beta": 110.26}, "sites": [["Na", "2a", 0, 0, 0], ["Na", "4g", 0, 0.3258, 0], ["Pa", "2d", 0, 0.5, 0.5], ["Sn", "4h", 0, 0.1651, 0.5], ["Se", "4i", 0.2648, 0, 0.7329], ["Se", "8j", 0.2352, 0.3432, 0.7347]], "relaxed_in": "r²SCAN+rVV10", "starting_structure": "a calculated one from the Alexandria database"}, "values": {"sites": {"Na1": {"Vzz_1e21_V_per_m2": 0.6, "asymmetry": 0.54, "isotope": "23Na", "quadrupole_coupling_size_MHz": 1.51, "highest_NQR_line_MHz": 0.793}, "Na2": {"Vzz_1e21_V_per_m2": -0.27, "asymmetry": 0.45, "isotope": "23Na", "quadrupole_coupling_size_MHz": 0.683, "highest_NQR_line_MHz": 0.353}, "Pa": {"Vzz_1e21_V_per_m2": 10.9, "asymmetry": 0.16, "Vzz_axis": "at 58° to its shortest bond (to Se)"}, "Sn": {"Vzz_1e21_V_per_m2": -0.75, "asymmetry": 0.42}, "Se1": {"Vzz_1e21_V_per_m2": -9.94, "asymmetry": 0.01}, "Se2": {"Vzz_1e21_V_per_m2": -8.73, "asymmetry": 0.06}}}, "ground_state": {"method": "r²SCAN+rVV10", "program": "dft", "energy_above_hull_meV_per_atom": 2, "magnetic_order": "none"}, "notes_on_the_results": {"notes": ["The remaining notes are on the crystal's structure and ground state.", "At its size, the gap in r²SCAN+rVV10 is typically 20 to 40% too narrow, by our tests, and can be under half the real one."]}, "run_times": {"this_property": ["r²SCAN+rVV10 single point with electric field gradients (12 atoms, 135 k-points, 800 eV cutoff): 94 s on 16 vCPUs (Intel Xeon)."]}}